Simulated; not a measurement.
{"formula": "BaCa2SbAs", "space_group": "P4mm", "property": "spin–orbit splittings at the band edges", "method": {"name": "r²SCAN with spin–orbit coupling", "program": "dft", "known_error": "In our tests on 11 semiconductors with no atom heavier than tellurium, r²SCAN's split-off energies were typically 5% under the measured ones (in Carrier and Wei, arXiv:cond-mat/0403409), while its gaps are usually too narrow, and its spin splittings have had only one test against measurement (Sakano et al., arXiv:1205.3005)."}, "notes": ["The bands, and so the gap, were made self-consistent with spin–orbit coupling, with no atom moved.", "Coordinates of k are in the reciprocal axes of the conventional cell.", "The remaining notes are on the crystal's structure and ground state.", "The gap in r²SCAN+rVV10 is typically 20 to 30% too narrow, by our tests."], "structure": {"cell": {"a": 5.236, "c": 7.182}, "sites": [["Ba", "1a", 0, 0, 0], ["Ca", "2c", 0.5, 0, 0.4251], ["Sb", "1b", 0.5, 0.5, 0.1577], ["As", "1a", 0, 0, 0.5668]], "relaxed_in": "r²SCAN+rVV10", "starting_structure": "a calculated one from the Alexandria database"}, "values": {"r²SCAN_gap_without_the_coupling_eV": 1.89, "r²SCAN_gap_with_the_coupling_eV": 1.85, "valence_top_at": "near k = (0.5, 0.03, 0.5)", "conduction_bottom_at": "Γ", "valence_spin_splitting_meV": 12, "valence_spin_splitting_coefficient_α_eV_Å": 0.16, "conduction_spin_splitting_meV": 0, "conduction_spin_splitting_coefficient_α_eV_Å": "under 0.05"}, "ground_state": {"method": "r²SCAN+rVV10", "program": "dft", "energy_above_hull_meV_per_atom": 120, "magnetic_order": "none"}, "notes_on_the_results": {"notes": ["Without the coupling, neither edge is a threefold level that lies clear of the other bands, so no split-off energy is given.", "Spins at the valence edge: the band's two branches lie 12 meV apart. The edge lies 0.037 Å⁻¹ from R, where time reversal makes them meet, and 3.3 meV higher than the band there. Near R they part by 2αk, with a linear coefficient α of 0.16 eV Å along [0 1 0] and next to nothing across it. The spins keep mostly to one axis, along [1 0 0]. Their component along it makes up 96% of their squared length, with each direction of k weighted by its splitting squared. The points that are equivalent to it, or nearly, have other axes, and over them all the share is 50%.", "Spins at the conduction edge: the band's two branches lie within 1 meV of each other. Near Γ they have no splitting that is linear in k, or one with a coefficient under 0.05 eV Å."]}, "run_times": {"this_property": ["r²SCAN single point, 2 runs (5 atoms): 4 s (54 k-points) and 5 s (192 k-points) on 4 vCPUs (AMD EPYC).", "r²SCAN single point with band energies, 2 runs (5 atoms, 54 k-points): 4 s (bands at 7 k-points) and 7 s (bands at 40 k-points) on 4 vCPUs (AMD EPYC).", "r²SCAN+SOC single point with band energies (5 atoms, 54 k-points, with a search for the band edges): 75 s on 16 vCPUs (Intel Xeon).", "Together these used 21 vCPU-minutes."]}}